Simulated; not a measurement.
{"formula": "C28H26FeN4O18", "space_group": "P-1", "property": "electric field gradients and quadrupole couplings", "method": {"name": "r²SCAN+rVV10", "program": "dft", "known_error": "These runs use the DFT code's usual PAW data, as the ground state did."}, "notes": ["The gradients are for atoms at rest. Vzz is the tensor's principal value of largest size. A coupling is the size of eQVzz/h, for the isotope's tabulated quadrupole moment Q (Stone, IAEA, INDC(NDS)-0833, 2021). A site's number counts its element's sites in the structure's order.", "The gradients are those of the magnetic state, whose order, uneven filling of the orbitals or slight distortion can give a site a gradient or an asymmetry that the structure's symmetry forbids. Where it makes a site's atoms differ, the largest is given. An NQR line leaves out the hyperfine field of that order, which would split it.", "Our tests had no ²H, and no ¹⁴N in a molecule. Where water or a CH₃, NH₃ or NH₄ group turns, a measured coupling is an average, and can be far smaller.", "The remaining notes are on the crystal's structure and ground state.", "Without a U, r²SCAN+rVV10 can turn an insulating salt or complex with moments into a metal.", "r²SCAN+rVV10 can give a metal moments that are too large, or that the real one lacks, and can choose the wrong order."], "caution": "Some of these results are doubtful; see the notes after them.", "values": {"sites": {"N1": {"Vzz_1e21_V_per_m2": 2.0, "asymmetry": 0.93, "Vzz_axis": "at 89° to the line to its nearest atom, an H", "isotope": "14N", "quadrupole_coupling_size_MHz": 0.99, "highest_NQR_line_MHz": 0.972}, "N2": {"Vzz_1e21_V_per_m2": 2.4, "asymmetry": 0.34, "Vzz_axis": "at 87° to the line to its nearest atom, an H", "isotope": "14N", "quadrupole_coupling_size_MHz": 1.19, "highest_NQR_line_MHz": 0.992}, "H1": {"Vzz_1e21_V_per_m2": 2.14, "asymmetry": 0.15, "isotope": "2H", "quadrupole_coupling_size_MHz": 0.148, "highest_NQR_line_MHz": 0.117}, "H2": {"Vzz_1e21_V_per_m2": 2.7, "asymmetry": 0.08, "isotope": "2H", "quadrupole_coupling_size_MHz": 0.187, "highest_NQR_line_MHz": 0.144}, "H3": {"Vzz_1e21_V_per_m2": 2.76, "asymmetry": 0.07, "isotope": "2H", "quadrupole_coupling_size_MHz": 0.191, "highest_NQR_line_MHz": 0.146}, "H4": {"Vzz_1e21_V_per_m2": 2.7, "asymmetry": 0.08, "isotope": "2H", "quadrupole_coupling_size_MHz": 0.187, "highest_NQR_line_MHz": 0.144}, "H5": {"Vzz_1e21_V_per_m2": 2.72, "asymmetry": 0.09, "isotope": "2H", "quadrupole_coupling_size_MHz": 0.188, "highest_NQR_line_MHz": 0.146}, "H6": {"Vzz_1e21_V_per_m2": 2.67, "asymmetry": 0.1, "isotope": "2H", "quadrupole_coupling_size_MHz": 0.185, "highest_NQR_line_MHz": 0.143}, "H7": {"Vzz_1e21_V_per_m2": 1.82, "asymmetry": 0.15, "isotope": "2H", "quadrupole_coupling_size_MHz": 0.126, "highest_NQR_line_MHz": 0.099}, "H8": {"Vzz_1e21_V_per_m2": 2.74, "asymmetry": 0.09, "isotope": "2H", "quadrupole_coupling_size_MHz": 0.189, "highest_NQR_line_MHz": 0.146}, "H9": {"Vzz_1e21_V_per_m2": 2.65, "asymmetry": 0.09, "isotope": "2H", "quadrupole_coupling_size_MHz": 0.183, "highest_NQR_line_MHz": 0.141}, "H10": {"Vzz_1e21_V_per_m2": 3.41, "asymmetry": 0.12, "isotope": "2H", "quadrupole_coupling_size_MHz": 0.235, "highest_NQR_line_MHz": 0.184}, "H11": {"Vzz_1e21_V_per_m2": 2.58, "asymmetry": 0.08, "isotope": "2H", "quadrupole_coupling_size_MHz": 0.178, "highest_NQR_line_MHz": 0.137}, "H12": {"Vzz_1e21_V_per_m2": 1.95, "asymmetry": 0.16, "isotope": "2H", "quadrupole_coupling_size_MHz": 0.135, "highest_NQR_line_MHz": 0.107}, "H13": {"Vzz_1e21_V_per_m2": 3.04, "asymmetry": 0.14, "isotope": "2H", "quadrupole_coupling_size_MHz": 0.21, "highest_NQR_line_MHz": 0.164}, "Fe": {"Vzz_1e21_V_per_m2": 10.0, "asymmetry": 0.83}, "C1": {"Vzz_1e21_V_per_m2": 3.95, "asymmetry": 0.28}, "C2": {"Vzz_1e21_V_per_m2": 4.02, "asymmetry": 0.25}, "C3": {"Vzz_1e21_V_per_m2": -3.51, "asymmetry": 0.85}, "C4": {"Vzz_1e21_V_per_m2": -3.2, "asymmetry": 0.87}, "C5": {"Vzz_1e21_V_per_m2": 3.33, "asymmetry": 0.2}, "C6": {"Vzz_1e21_V_per_m2": 3.56, "asymmetry": 0.25}, "C7": {"Vzz_1e21_V_per_m2": 3.38, "asymmetry": 0.26}, "C8": {"Vzz_1e21_V_per_m2": 3.37, "asymmetry": 0.27}, "C9": {"Vzz_1e21_V_per_m2": 3.07, "asymmetry": 0.22}, "C10": {"Vzz_1e21_V_per_m2": 3.22, "asymmetry": 0.23}, "C11": {"Vzz_1e21_V_per_m2": -3.55, "asymmetry": 0.87}, "C12": {"Vzz_1e21_V_per_m2": -3.56, "asymmetry": 0.91}, "C13": {"Vzz_1e21_V_per_m2": 4.31, "asymmetry": 0.69}, "C14": {"Vzz_1e21_V_per_m2": 3.66, "asymmetry": 0.14}, "O1": {"Vzz_1e21_V_per_m2": -10.1, "asymmetry": 0.9, "isotope": "17O", "quadrupole_coupling_size_MHz": 6.26, "highest_NQR_line_MHz": 1.68}, "O2": {"Vzz_1e21_V_per_m2": -13.1, "asymmetry": 0.21, "isotope": "17O", "quadrupole_coupling_size_MHz": 8.13, "highest_NQR_line_MHz": 2.42}, "O3": {"Vzz_1e21_V_per_m2": -10.5, "asymmetry": 0.76, "isotope": "17O", "quadrupole_coupling_size_MHz": 6.47, "highest_NQR_line_MHz": 1.78}, "O4": {"Vzz_1e21_V_per_m2": -12.1, "asymmetry": 0.45, "isotope": "17O", "quadrupole_coupling_size_MHz": 7.49, "highest_NQR_line_MHz": 2.17}, "O5": {"Vzz_1e21_V_per_m2": -13.7, "asymmetry": 0.69, "isotope": "17O", "quadrupole_coupling_size_MHz": 8.45, "highest_NQR_line_MHz": 2.36}, "O6": {"Vzz_1e21_V_per_m2": 11.9, "asymmetry": 0.03, "isotope": "17O", "quadrupole_coupling_size_MHz": 7.35, "highest_NQR_line_MHz": 2.2}, "O7": {"Vzz_1e21_V_per_m2": -14.3, "asymmetry": 0.06, "isotope": "17O", "quadrupole_coupling_size_MHz": 8.87, "highest_NQR_line_MHz": 2.66}, "O8": {"Vzz_1e21_V_per_m2": -12.6, "asymmetry": 0.45, "isotope": "17O", "quadrupole_coupling_size_MHz": 7.8, "highest_NQR_line_MHz": 2.26}, "O9": {"Vzz_1e21_V_per_m2": -13.6, "asymmetry": 0.37, "isotope": "17O", "quadrupole_coupling_size_MHz": 8.43, "highest_NQR_line_MHz": 2.46}}}, "structure": {"cell": {"a": 6.552, "b": 9.988, "c": 10.762, "alpha": 101.89, "beta": 96.39, "gamma": 96.03}, "sites": [["N", "2i", 0.1416, 0.6043, 0.3231], ["N", "2i", 0.3472, 0.2977, 0.6383], ["H", "2i", 0.1102, 0.4992, 0.2792], ["H", "2i", 0.1235, 0.6641, 0.1503], ["H", "2i", 0.1667, 0.5531, 0.5004], ["H", "2i", 0.1819, 0.9124, 0.2525], ["H", "2i", 0.2312, 0.7941, 0.6195], ["H", "2i", 0.2629, -0.0106, 0.7085], ["H", "2i", 0.2518, 0.4632, 0.9608], ["H", "2i", 0.2708, 0.1069, 0.342], ["H", "2i", 0.3439, 0.2371, 0.8111], ["H", "2i", 0.3615, 0.8919, 0.0376], ["H", "2i", 0.3546, 0.3466, 0.46], ["H", "2i", 0.3832, 0.4034, 0.6814], ["H", "2i", 0.4019, 0.0574, 0.1078], ["Fe", "1a", 0, 0, 0], ["C", "2i", 0.0298, 0.2454, 0.1845], ["C", "2i", 0.1077, 0.2874, 0.065], ["C", "2i", 0.1458, 0.7008, 0.253], ["C", "2i", 0.17, 0.6374, 0.4516], ["C", "2i", 0.1809, 0.8383, 0.3127], ["C", "2i", 0.2068, 0.773, 0.5162], ["C", "2i", 0.2139, 0.8782, 0.4474], ["C", "2i", 0.2578, 0.0234, 0.5139], ["C", "2i", 0.2822, 0.0635, 0.6488], ["C", "2i", 0.2816, 0.1281, 0.4451], ["C", "2i", 0.3259, 0.2008, 0.7081], ["C", "2i", 0.3273, 0.2635, 0.5094], ["C", "2i", 0.3677, 0.6219, 0.8997], ["C", "2i", 0.4503, 0.6634, 0.781], ["O", "2i", 0.0237, 0.8835, 0.8273], ["O", "2i", 0.0215, 0.336, 0.2804], ["O", "2i", 0.1063, 0.1895, 0.969], ["O", "2i", 0.1641, 0.4122, 0.072], ["O", "2i", 0.3001, 0.976, 0.0669], ["O", "2i", 0.3095, 0.4892, 0.8827], ["O", "2i", 0.3575, 0.7066, 0.9978], ["O", "2i", 0.4526, 0.5681, 0.6854], ["O", "2i", 0.5074, 0.789, 0.7917]], "relaxed_in": "r²SCAN+rVV10", "starting_structure": "a measured one from the Crystallography Open Database"}, "ground_state": {"method": "r²SCAN+rVV10", "program": "dft", "energy_above_hull_meV_per_atom": 178, "magnetic_order": "ferromagnetic", "kind_of_order_is_decided_in_this_method": false}, "notes_on_the_results": {"notes": ["By Löwdin's projections in the DFT code, N1's p orbital along the axis of Vzz holds 1.19 electrons, and the two across it 1.36 each on average; N2's p orbital along the axis of Vzz holds 1.19 electrons, and the two across it 1.37 each on average. These counts move charge from anions to cations, so they compare only between sites with like neighbours, and to about 0.03 electron. In our tests an imbalance of under 0.2 electron followed the gradient poorly.", "At H1, H2, H3, H4, H5, H6, H7, H8, H9, H10, H11, H12, H13, Fe, C1, C2, C3, C4, C5, C6, C7, C8, C9, C10, C11, C12, C13, C14, O1, O2, O3, O4, O5, O6, O7, O8 and O9, a coarser mesh of k-points may change the gradient by up to a quarter, or by 0.04 × 10²¹ V/m² where it is small.", "Where the asymmetry is near 1, Vzz's sign and axis say little.", "The remaining notes are on the crystal's structure and ground state.", "Its volume ends 7% smaller and its cell's a ends 8% shorter than in the measured structure from which it began. The calculation leaves out thermal and zero-point expansion.", "The magnetic order is undecided, since the lowest states are too close to rank with confidence.", "The ground state's Fermi level lies about 0.1 eV above a gap of about 1.4 eV, with 1 electron between them for every 77 atoms, and about 0.9 eV below a gap of about 0.5 eV, with 6 holes between them for every 77 atoms."]}, "run_times": {"this_property": ["r²SCAN+rVV10 single point with electric field gradients (77 atoms, 160 k-points, spin-polarised): 6.5 min on 16 vCPUs (Intel Xeon).", "r²SCAN+rVV10 single point with electric field gradients on a coarser k-mesh as a check (77 atoms, 96 k-points, spin-polarised): 5.0 min on 16 vCPUs (Intel Xeon).", "r²SCAN+rVV10 single point, with its SCF unconverged (77 atoms, 160 k-points, spin-polarised): 15 min on 16 vCPUs (AMD EPYC).", "r²SCAN+rVV10 single point (77 atoms, 160 k-points, spin-polarised): 51 min on 32 vCPUs (Intel Xeon).", "Together these used 35 vCPU-hours."]}}